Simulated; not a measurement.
{"material": "amorphous Ta₆₄Al₁₉Hf₁₇ oxide", "nominal_atomic_percent": {"Al": 5.89, "Hf": 5.27, "O": 68.99, "Ta": 19.84}, "how_its_cells_were_made": "The learned potential PET-MAD-S 1.6 cooled 6 melts of about 101 atoms (starting temperature 3900 to 4400 K) at 85 to 96 K/ps, with its pressure corrected to DFT's, to 45% of their starting temperature, and then to 300 K in a few ps. VASP, in r²SCAN+rVV10 without spin, then relaxed each glass's atoms and volume at 0 K. Springs kept the hot anions from pairing. So fast a quench leaves more disorder than a real glass has, and the composition may really crystallise or unmix.", "cell": "Number 6 of 6. One cell's values scatter about the glass's.", "atoms_in_the_cell": {"Al": 6, "Hf": 6, "O": 71, "Ta": 20}, "structure": {"method": "A learned potential's quench, last relaxed in r²SCAN+rVV10 by our DFT code.", "cubic_cell_side_angstrom": 10.84, "positions_angstrom": {"Al": [[9.18, 4.28, 7.85], [2.53, 0.36, 8.4], [8.08, 9.86, 6.14], [9.89, 6.74, 1.86], [7.82, 8.01, 3.75], [3.6, 9.72, 5.57]], "Hf": [[6.0, 4.97, 8.73], [0.84, 2.58, 6.25], [7.7, 4.37, 1.94], [2.13, 8.26, 2.68], [9.93, 0.65, 8.23], [0.52, 8.52, 9.82]], "O": [[1.8, 8.39, 0.62], [1.14, 1.45, 8.51], [5.95, 1.79, 6.6], [0.1, 0.62, 6.33], [9.74, 1.79, 10.04], [4.04, 1.16, 8.66], [10.12, 3.13, 4.78], [10.3, 9.95, 10.83], [3.24, 10.16, 1.89], [1.43, 3.97, 7.86], [10.07, 2.72, 7.67], [0.62, 7.75, 6.47], [4.13, 5.29, 9.31], [4.19, 2.49, 0.44], [7.89, 8.53, 9.79], [2.96, 6.69, 3.83], [7.45, 9.65, 4.49], [8.22, 0.06, 1.41], [1.27, 1.58, 4.31], [10.21, 7.28, 0.15], [7.24, 1.72, 4.52], [6.11, 3.03, 8.87], [5.68, 10.51, 2.8], [8.09, 3.9, 6.37], [9.42, 0.43, 3.53], [0.45, 9.24, 2.87], [5.15, 5.67, 4.45], [5.51, 4.61, 6.71], [8.01, 5.41, 8.51], [7.87, 8.39, 7.14], [3.17, 4.88, 2.08], [2.56, 10.09, 6.99], [7.57, 3.5, 0.09], [7.44, 4.22, 4.03], [9.02, 8.26, 2.46], [9.86, 7.33, 8.59], [8.42, 5.93, 0.88], [9.27, 5.37, 2.95], [7.18, 0.86, 9.81], [0.96, 3.6, 2.46], [3.0, 5.96, 6.81], [4.81, 10.74, 0.06], [9.04, 2.67, 2.04], [4.72, 8.39, 9.76], [6.55, 6.55, 9.98], [4.56, 8.29, 5.66], [2.2, 3.86, 4.85], [2.71, 1.92, 6.43], [8.29, 0.35, 7.24], [3.2, 1.94, 2.57], [9.88, 5.48, 6.7], [5.92, 10.05, 7.99], [5.72, 6.9, 7.58], [1.78, 7.1, 9.06], [4.08, 0.34, 4.79], [1.35, 2.24, 0.17], [0.32, 0.82, 1.8], [6.46, 1.78, 1.84], [5.81, 5.01, 1.73], [0.21, 5.55, 4.62], [2.34, 9.97, 9.68], [9.72, 9.22, 5.68], [4.83, 3.07, 4.43], [2.1, 9.26, 4.7], [1.89, 4.45, 10.31], [6.38, 7.39, 2.99], [0.8, 6.63, 2.38], [3.99, 7.7, 1.58], [8.5, 6.86, 5.02], [0.11, 9.72, 8.12], [10.07, 4.48, 9.5]], "Ta": [[4.64, 0.83, 1.66], [0.79, 9.63, 6.1], [8.13, 1.76, 0.28], [6.32, 8.38, 8.72], [10.64, 2.04, 3.09], [9.6, 7.43, 6.71], [7.36, 0.48, 3.21], [0.54, 3.12, 9.51], [1.68, 5.19, 3.55], [2.67, 3.29, 1.06], [3.27, 2.01, 4.62], [6.4, 3.29, 5.5], [4.89, 6.33, 2.63], [9.2, 4.88, 4.85], [10.04, 10.08, 1.83], [3.54, 9.21, 0.15], [5.83, 1.22, 8.38], [8.52, 6.67, 9.97], [4.61, 6.45, 6.05], [2.44, 5.47, 8.64]]}}, "density": {"method": "The volume that VASP's r²SCAN+rVV10 gave after the learned potential's quench.", "known_error": "It was 4% from the measured density (root mean square) in 45 oxide glasses and dense films.", "g_per_cm3": 7.81}, "thermal_conductivity": {"method": "Calculated by the harmonic theory of Allen and Feldman, in r²SCAN+rVV10 without spin, by our plane-wave PAW DFT code. That relaxed the cell's atoms again at its volume, to 0.003 eV/Å, and found its force constants by perturbation theory, at 500 eV and Γ. They were interpolated to 4×4×4 wavevectors, with the long-ranged forces of the Born charges. A mode's diffusivity sums its couplings to the others by the heat flux, and we gave that sum's delta function a Gaussian's standard deviation of 1.2 meV, which is four spacings of the lower half of the modes. The modes have Bose–Einstein statistics, and the structure is frozen at every temperature. Anharmonicity, the long free paths of sound waves, any electrons' heat and a film's interfaces are left out.", "known_error": "It usually reads low, and it failed its check on films. For about 55 bulk oxide glasses at room temperature, it gave a median 0.8 of the measured value, and 0.65 to 1.1 for eight in ten. About a quarter of those were measured as diffusivities, which we multiplied by our own heat capacities. For 19 oxide and nitride films the median was 0.8 too, but that range was 0.5 to 1.6, and it predicted the changes between one laboratory's films no better than assuming none. In–Zn and In–Ga–Zn oxides read 0.45 to 0.75, and no oxide of Hf or Zr could be checked. Other temperatures are nearly unchecked, and the cold values can be much lower still, as Si₃N₄'s was at 100 K.", "at_300_k_w_per_m_k": 0.745, "along_x_y_and_z_at_300_k_w_per_m_k": [0.734, 0.765, 0.737], "by_temperature_w_per_m_k": {"100 K": 0.357, "150 K": 0.497, "200 K": 0.604, "250 K": 0.685, "300 K": 0.745, "400 K": 0.824, "500 K": 0.871, "600 K": 0.899}}, "dielectric_response": {"method": "Perturbation theory in r²SCAN+rVV10 by our DFT code, on a shifted 2×2×2 mesh, with the ions' part from the harmonic modes at Γ. One soft mode can dominate that part in a cell.", "known_error": "These weren't themselves checked against measurements. In 356 oxide cells both constants were a median 2% above those of a method in VASP, whose static constant erred by about 25% against measured oxides. That one was 1.6 to 1.8 times too high for five of nine films with much La or Zr, and only 0.4 to 0.6 of the four highest measured constants, those of Nb₂O₅, SrTa₂O₆, LaLuO₃ and a bismuth borate.", "electronic_dielectric_constant": 4.28, "static_dielectric_constant": 19.9, "mean_born_charges_e": {"Al": 3.2, "Hf": 5.23, "O": -2.39, "Ta": 5.96}}, "run_times": ["r²SCAN+rVV10 relaxation, perturbation theory with a field and Allen–Feldman sums in our DFT code (103 atoms): 561 s on 16 vCPUs (AMD EPYC)."]}